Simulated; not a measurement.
{"formula": "FeNi3Al", "space_group": "C2/m", "property": "relaxed structure and formation energy", "method": {"name": "r²SCAN", "program": "dft", "known_error": "On magnetic metals in our tests, it missed measured formation enthalpies by 0.08 eV per atom and volumes by 2% on average. Its competing phases and elements may have used any of our builds. Put on one zero, their energies agreed within 0.13 meV per atom in nine of ten, but about one magnetic run in fifty ended in another state."}, "notes": ["A learned potential took the relaxation's first steps, and DFT finished it. No distortion of lower symmetry was looked for, except any that an order of spins or orbitals brings, so the crystal may be unstable against one.", "The hull is built from a list of measured and predicted phases of these elements, in the same method. Most of those were relaxed by a learned potential and then loosely by DFT, which in a few left the potential's cell as it was.", "In our tests the cohesive energies of 22 transition metals missed by 0.4 eV per atom on average, and a compound carries its elements' errors in proportion.", "The states at the Fermi level are averaged over about 0.1 eV.", "A label such as Ni1 counts that element's sites, in the structure's order.", "The formation energy is relative to ferromagnetic bcc Fe, ferromagnetic fcc Ni and fcc Al.", "Our list of phases has no other structure of this formula, so none was compared.", "r²SCAN puts the magnetic metals Cr, Fe and Co too low in energy beside many of their compounds, so one that has been made can seem unstable, most of all where that element is among its competing phases. In our tests, the formation energies of CoSb, Co₂P, Zr₂Co, HfCo₂, FeGe, FeSi and Cr₃Si lay about 0.1 to 0.2 eV per atom above measured ones, but those of Pt's alloys with Cr or Fe (CrPt₃, FePt, FePt₃ and Fe₃Pt) lay about as far below.", "r²SCAN can give a metal moments that are too large, or that the real one lacks, and can choose the wrong order."], "values": {"formation_energy_eV_per_atom": -0.239, "energy_above_hull_meV_per_atom": 112, "cohesive_energy_eV_per_atom": 4.68, "band_gap_eV": 0.0, "states_at_fermi_level_per_eV_per_atom": 0.78, "unenhanced_sommerfeld_coefficient_mJ_per_K2_per_mol_of_atoms": 1.83, "density_g_per_cm3": 7.63, "volume_Å3_per_atom": 11.27, "magnetic_order": "ferromagnetic", "kind_of_order_is_decided_in_this_method": true, "net_moment_μB_per_formula_unit": 3.85, "dimensions_of_bonding": 3, "is_polar": false, "nearest_neighbours_Å": {"Fe–Ni": 2.43, "Ni–Ni": 2.44, "Ni–Al": 2.45}, "neighbours": {"Fe": "7 Ni at 2.43 to 2.63 Å, 2 Fe at 2.55 Å and 3 Al (1 at 2.57 and 2 at 2.59 Å) [cuboctahedron]", "Ni1": "7 Ni at 2.47 to 2.63 Å, 4 Al (2 at 2.50 and 2 at 2.51 Å) and 1 Fe at 2.58 Å [cuboctahedron]", "Ni2": "6 Ni at 2.44 to 2.63 Å, 2 Al at 2.45 Å and 4 Fe (2 at 2.46, 1 at 2.48 and 1 at 2.63 Å) [cuboctahedron]", "Ni3": "2 Fe at 2.43 Å, 8 Ni at 2.47 to 2.57 Å and 2 Al at 2.53 and 2.59 Å [cuboctahedron]", "Al": "8 Ni at 2.45 to 2.59 Å, 3 Fe (1 at 2.57 and 2 at 2.59 Å) and 1 Al at 2.61 Å [cuboctahedron]"}, "lowest_mixture_of_other_formulas": [{"formula": "Ni2Al", "space_group": "Pmma", "share_of_atoms": 0.6, "formation_energy_eV_per_atom": -0.515, "structure_is_by_analogy": true}, {"formula": "FeNi", "space_group": "P4/mmm", "share_of_atoms": 0.4, "formation_energy_eV_per_atom": -0.105, "structure_is_from": "the Materials Project"}], "energy_above_that_mixture_meV_per_atom": 112}, "structure": {"cell": {"a": 13.257, "b": 3.411, "c": 5.116, "beta": 103}, "sites": [["Fe", "4i", 0.1999, 0, 0.3352], ["Ni", "4i", 0.0005, 0, 0.2479], ["Ni", "4i", 0.2028, 0, 0.8514], ["Ni", "4i", 0.4016, 0, 0.9443], ["Al", "4i", 0.3991, 0, 0.4364]], "relaxed_in": "r²SCAN", "before_relaxation": {"source": "a calculated one from the Alexandria database", "space_group": "C2/m", "cell": {"a": 13.24, "b": 3.461, "c": 5.138, "beta": 102.43}, "sites": [["Fe", "4i", 0.2002, 0, 0.3387], ["Ni", "4i", 0.0013, 0, 0.2507], ["Ni", "4i", 0.2028, 0, 0.8519], ["Ni", "4i", 0.4012, 0, 0.945], ["Al", "4i", 0.3977, 0, 0.4368]]}}, "run_times": {"relaxation_and_ground_state": ["The learned potential PET-OMat, first guess at the structure, which DFT may not use (10 atoms): 8 s on 4 vCPUs (Intel Xeon).", "r²SCAN single point, 2 runs (10 atoms): 24 s (392 k-points, light settings) and 26 s (100 k-points, spin-polarised) on 4 vCPUs (Intel Xeon).", "r²SCAN single point, 21 runs (spin-polarised): from 8 s (10 atoms, 392 k-points, light settings) to 72 s (20 atoms, 270 k-points, light settings) on 16 vCPUs, summing to 8.7 min.", "r²SCAN relaxation, 3 runs (spin-polarised): from 19 s (20 atoms, 180 k-points, 6 steps) to 39 s (20 atoms, 168 k-points, 4 steps) on 16 vCPUs, summing to 81 s.", "r²SCAN single point with band energies, 2 runs (10 atoms, 864 k-points, bands at 257 k-points, spin-polarised): 17 to 33 s each on 16 vCPUs (AMD EPYC).", "Together these used 3.0 vCPU-hours."]}}